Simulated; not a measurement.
{"formula": "Mg3Rh4In", "space_group": "R-3m", "property": "Bader charges", "method": {"name": "r²SCAN, with Bader's analysis of the density", "program": "our DFT code", "known_error": "In our tests on over 100 crystals, our DFT code's and VASP's mean charges of an element differed by 0.01 e in the median, and by about 0.3 e at most, in perchlorates, where our DFT code's match a calculation with all the electrons."}, "notes": ["Sites are numbered by element in the order of the structure's list, and are given only where an element's atoms differ by 0.05 e or more.", "A Bader charge is not an oxidation state: in a salt it's usually smaller, and in an alloy it also counts how the atoms share the space.", "Our own script averages the atoms' charges, and gives any maximum of the density on a bond between two like atoms of a non-metal or metalloid to those atoms.", "Electrons between the atoms, as in an electride, count as an atom's unless the density has a maximum there."], "structure": {"cell": {"a": 4.415, "c": 21.614}, "sites": [["Mg", "3a", 0, 0, 0], ["Mg", "6c", 0, 0, 0.2515], ["Rh", "6c", 0, 0, 0.1247], ["Rh", "6c", 0, 0, 0.3748], ["In", "3b", 0, 0, 0.5]], "relaxed_in": "r²SCAN", "starting_structure": "a calculated one from the Alexandria database"}, "values": {"mean_charges_e": {"Mg": 1.59, "Rh": -1.32, "In": 0.52}, "charges_of_unlike_sites_e": {"Rh1": -1.18, "Rh2": -1.47}, "mean_basin_volumes_Å3": {"Mg": 5.2, "Rh": 22.7, "In": 15.3}}, "ground_state": {"method": "r²SCAN", "program": "our DFT code", "energy_above_hull_meV_per_atom": 0, "magnetic_order": "none"}, "run_times": {"this_property": ["Our DFT code, r²SCAN single point with Bader charges (8 atoms, 864 k-points): 20 s on 4 vCPUs (AMD EPYC)."]}}